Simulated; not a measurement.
{"formula": "AgZrVO5", "space_group": "C2/c", "property": "lattice thermal conductivity", "of": {"temperature_K": 300}, "method": {"name": "harmonic phonons by finite displacements in r²SCAN", "program": "Our DFT code for the forces and phonopy 4.13 for the interpolation, with our own scripts for the force constants and sums", "known_error": "In our tests of r²SCAN, 11 of 136 crystals with a measured structure had an imaginary mode, and in 7 crystals whose lowest mode was at 20i to 73i cm⁻¹, VASP's lay within 9 cm⁻¹ of it."}, "notes": ["The remaining notes are on the crystal's structure and ground state.", "r²SCAN puts Cu's and Ag's filled d levels too high, so such a compound's gap is typically 0.8 to 1.5 eV too narrow, and can close."], "caution": "Some of these results are doubtful; see the notes after them.", "values": {"conductivity_W_per_m_K": null}, "structure": {"cell": {"a": 7.407, "b": 8.914, "c": 7.714, "beta": 114.99}, "sites": [["Ag", "4e", 0, 0.3217, 0.25], ["Zr", "4a", 0, 0, 0], ["V", "4e", 0, 0.6652, 0.25], ["O", "4e", 0, 0.0725, 0.25], ["O", "8f", 0.0757, 0.2216, 0.6152], ["O", "8f", 0.1931, 0.4466, 0.8966]], "relaxed_in": "r²SCAN", "starting_structure": "a calculated one from the Alexandria database"}, "ground_state": {"method": "r²SCAN", "program": "our DFT code", "energy_above_hull_meV_per_atom": 37, "magnetic_order": "none"}, "notes_on_the_results": {"notes": ["No conductivity was calculated, since the Boltzmann equation needs every phonon to be real.", "There are imaginary modes at 6 of the 6 wavevectors that were calculated. The lowest calculated mode is 51i cm⁻¹ at Γ. It has 70% of its kinetic energy on O, 18% on Ag and 12% on V. O moves furthest. So the crystal would distort at 0 K, unless zero-point motion prevents it. Heat can make such a structure stable, which harmonic phonons can't show."]}, "run_times": {"this_property": ["Our DFT code, r²SCAN single point (16 atoms, 128 k-points): 17 s on 4 vCPUs (AMD EPYC).", "Our DFT code, r²SCAN single point, 122 runs: from 10 s (16 atoms, 128 k-points) to 82 s (32 atoms, 64 k-points) on 16 vCPUs, summing to 53 min.", "Our DFT code, r²SCAN DFPT permittivity and Born charges with their ground state (16 atoms, 84 k-points, further k-points of its own for the field's response): 16 s on 16 vCPUs (AMD EPYC).", "phonopy, phonon spectrum and thermal properties from given force constants (16 atoms): 13 s on 4 vCPUs (Intel Xeon).", "phonopy, phonon density of states from given force constants (16 atoms): 5 s on 4 vCPUs (Intel Xeon).", "Together these used 14 vCPU-hours."]}}